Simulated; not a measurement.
{"formula": "Ba2Pd3GaSn4", "space_group": "P-4m2", "property": "electric field gradients and quadrupole couplings", "method": {"name": "r²SCAN", "program": "our DFT code", "known_error": "In our tests on 74 crystals, 83 quadrupole couplings of various elements lay typically 10% from the measured ones, and within 25% four times in five, though small ones can be far off."}, "notes": ["The gradients are for atoms at rest. Vzz is the tensor's principal value of largest size. A coupling is the size of eQVzz/h, for the isotope's tabulated quadrupole moment Q (Stone, IAEA, INDC(NDS)-0833, 2021). A site's number counts its element's sites in the structure's order.", "Spin–orbit coupling is left out, which can move the gradients at and beside Sn. In our tests it moved some heavy elements' by next to nothing, and Bi's in Bi₂Se₃ by over half."], "caution": "Some of these results are doubtful; see the notes after them.", "values": {"sites": {"Ba": {"Vzz_1e21_V_per_m2": -4.31, "asymmetry": 0.89, "isotope": "137Ba", "quadrupole_coupling_size_MHz": 24.6, "highest_NQR_line_MHz": 13.8}, "Pd1": {"Vzz_1e21_V_per_m2": -1.38, "asymmetry": 0.0, "isotope": "105Pd", "quadrupole_coupling_size_MHz": 22.0, "highest_NQR_line_MHz": 6.59}, "Pd2": {"Vzz_1e21_V_per_m2": -1.93, "asymmetry": 0.03, "isotope": "105Pd", "quadrupole_coupling_size_MHz": 30.8, "highest_NQR_line_MHz": 9.24}, "Ga": {"Vzz_1e21_V_per_m2": -4.88, "asymmetry": 0.0, "Vzz_axis": "along c", "isotope": "69Ga", "quadrupole_coupling_size_MHz": 20.2, "highest_NQR_line_MHz": 10.1}, "Sn1": {"Vzz_1e21_V_per_m2": -14.2, "asymmetry": 0.0}, "Sn2": {"Vzz_1e21_V_per_m2": -11.5, "asymmetry": 0.0}, "Sn3": {"Vzz_1e21_V_per_m2": 4.63, "asymmetry": 0.63}}}, "structure": {"cell": {"a": 4.724, "c": 11.125}, "sites": [["Ba", "2g", 0, 0.5, 0.247], ["Pd", "1a", 0, 0, 0], ["Pd", "2g", 0, 0.5, 0.6237], ["Ga", "1b", 0.5, 0.5, 0], ["Sn", "1c", 0.5, 0.5, 0.5], ["Sn", "1d", 0, 0, 0.5], ["Sn", "2g", 0, 0.5, 0.8685]], "relaxed_in": "r²SCAN", "starting_structure": "a calculated one from the Alexandria database"}, "ground_state": {"method": "r²SCAN", "program": "our DFT code", "energy_above_hull_meV_per_atom": 38, "magnetic_order": "none"}, "notes_on_the_results": {"notes": ["By Löwdin's projections, Ga's p orbital along the axis of Vzz holds 0.76 electrons, and the two across it 0.69 each on average. These counts move charge from anions to cations, so they compare only between sites with like neighbours, and to about 0.03 electron. In our tests an imbalance of under 0.2 electron followed the gradient poorly.", "The gradient at Pd1 and Pd2 is what is left of large parts that cancel. In our repeats of gradients over 0.3 × 10²¹ V/m² that passed our other checks, our DFT code's and VASP's sizes differed by over a quarter at 3 of 36 sites of Pd and 12 of 55 of Pt.", "At Ba, Pd1, Pd2, Sn1, Sn2 and Sn3, a coarser mesh of k-points may change the gradient by up to a quarter, or by 0.04 × 10²¹ V/m² where it is small.", "Where the asymmetry is near 1, Vzz's sign and axis say little."]}, "run_times": {"this_property": ["Our DFT code, r²SCAN single point with electric field gradients, 2 runs (10 atoms): 15 s (768 k-points) and 34 s (1,620 k-points) on 16 vCPUs (AMD EPYC).", "Our DFT code, r²SCAN single point (10 atoms, 384 k-points): 51 s on 4 vCPUs (AMD EPYC).", "Together these used 16 vCPU-minutes."]}}